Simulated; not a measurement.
{"formula": "YMgInS4", "space_group": "Imma", "property": "point defect", "of": {"defect": "Ca on Y's site"}, "method": {"name": "r²SCAN supercell at one k-point, searched from several starting structures in PBEsol, corrected for its size, and set against HSE06's band edges", "program": "VASP 6.6.1, with our DFT code for the band edges and the permittivity, and pydefect 0.10.1 for the correction", "known_error": "Twenty-four acceptors' levels were 0.26 eV from measured ones on average, and mostly too deep, and localised holes were up to 0.8 eV too deep; formation energies were 0.5 eV off for Schottky and Frenkel pairs, nearly all in halides, and a like calculation of neutral oxygen vacancies was 0.8 eV off."}, "notes": ["Charges from +1 to −1 were calculated, in a supercell of 56 atoms whose images lie 11.0 Å apart. There, at one mean-value k-point, away from Γ, VASP relaxed nine defect structures with PBEsol, and then, with r²SCAN, the best at each charge that the defect held. A relaxation stops, often at its first step in the second functional, once it is predicted to gain under 4 meV more in the first or 8 meV in the second, and that gain is counted. One that runs out of steps may have up to 50 meV left. The size correction (after Kumagai and Oba) uses a static permittivity of 12.4 to 12.7 by axis.", "Only the nearest neighbours are listed, so longer bonds may be left out.", "The remaining notes are on the crystal's structure and ground state.", "The gap in r²SCAN is typically 20 to 30% too narrow, by our tests."], "caution": "Some of these results are doubtful; see the notes after them.", "values": {"host_band_gap_eV": 1.72, "stable_charges": [0, -1], "further_charges_may_be_stable": true, "transition_levels": [{"charges": "0/-1", "above_valence_band_eV": 0.47, "below_conduction_band_eV": 1.25, "kind": "hole localised at the defect"}], "formation_energy_with_fermi_level_at_valence_band_top_eV": {"+1": 2.49, "0": 1.5, "-1": 1.97}, "formation_energy_with_fermi_level_in_mid_gap_eV": 1.11, "growth_for_these_energies": {"favours_the_defect": "most", "chemical_potentials_from_elements_at_0_K_eV": {"Ca": -4.93, "Y": -6.02}, "in_equilibrium_with": ["the phases into which the crystal would decompose, in its place", "elemental S", "solid Y₂S₃ (structure by analogy)", "solid CaY₂S₄ from the Materials Project"]}, "unpaired_electrons": {"0": 1, "-1": 0}, "capture_of_a_carrier": {"charge_before": 0, "captures": "electron", "zero_phonon_line_eV": 1.25, "relaxation_energy_eV": 0.6, "mean_phonon_energy_meV": 25, "huang_rhys_factor": 24.4, "classical_barrier_to_nonradiative_capture_eV": 0.17, "emission_peak_if_radiative_eV": 0.64, "emission_width_at_300_K_eV": 0.43}}, "structure": {"cell": {"a": 7.718, "b": 7.772, "c": 10.917}, "sites": [["Y", "4a", 0, 0, 0], ["Mg", "4c", 0.25, 0.25, 0.25], ["In", "4e", 0, 0.25, 0.6317], ["S", "8h", 0, 0.0213, 0.2485], ["S", "8i", 0.2446, 0.25, 0.0089]], "relaxed_in": "r²SCAN", "starting_structure": "a calculated one from the Alexandria database"}, "ground_state": {"method": "r²SCAN", "program": "our DFT code", "energy_above_hull_meV_per_atom": 28, "magnetic_order": "none"}, "notes_on_the_results": {"notes": ["Aligned by the mean electrostatic potential, HSE06's valence-band top lies 0.41 eV below r²SCAN's, and its conduction-band bottom 0.10 eV above r²SCAN's, whose gap is 1.21 eV with the supercell's settings. Unless it is said below, a deep level stays put while those edges move, so its depth changes by that edge's shift.", "At the level (0/−1) the hole is localised on a single S (one with 1 Ca, 1 In and 2 Mg neighbours). Its energy is taken from the orbital that it empties, in the distorted cell with that orbital filled, since r²SCAN would spread it out, and moves with the valence-band top from r²SCAN to HSE06. It isn't known whether the defect can turn positive, since no starting structure put a second hole into the first one's distortion.", "At a charge of −1, it has 6 S at 2.76 Å, where Y had 6 S at 2.71 Å. At a charge of 0 the defect has the localised hole. 64% of its orbital is on one S, with 7% on another S nearby. The first S's bond to In, of 2.46 Å, lengthens by 0.07 Å, its 2 bonds to Mg, of 2.58 Å, lengthen by between 0.13 and 0.39 Å, and its bond to Ca, of 2.77 Å, lengthens by 0.14 Å. The S moves 0.23 Å relative to those neighbours.", "These energies put the crystal 28 meV per atom above its competing phases of other formulas, which is within the functional's error, so it is taken as level with them, which narrows the chemical potentials' range or fixes them.", "At a charge of 0 the defect can capture an electron from the conduction-band bottom, which frees 1.25 eV. The atoms then move, by 3.5 amu^½ Å in mass-weighted distance, and give 0.60 eV to phonons, so the emission peaks at 0.64 eV. Of that relaxation, 0.15 eV is the correction for the cell's size, mostly for the ions' polarisation beyond it. The motion and its forces are only those within the cell. By the forces that set off that motion, the phonons' mean energy is 25 meV, and so the Huang–Rhys factor is 24. That makes the band 0.29 eV wide at half its height in the cold, and 0.43 eV at 300 K. The two states' parabolas cross 0.17 eV up, which is the classical barrier to capture without light. Any error in HSE06's gap passes into these energies. Stiff modes rule the phonons' mean energy, so the Huang–Rhys factor is a lower bound. In our tests in GaN, this method's emission peaks were 0.15 to 0.9 eV too low."]}, "run_times": {"this_property": ["Our DFT code, r²SCAN single point (14 atoms, 3×3×3 k-mesh): 11 s on 4 vCPUs (Intel Xeon).", "Our DFT code, HSE06 single point (14 atoms, 48 k-points): 53 s on 16 vCPUs (Intel Xeon).", "Our DFT code, r²SCAN single point with band energies (14 atoms, 4×4×4 k-mesh, bands at 4 k-points): 18 s on 4 vCPUs (Intel Xeon).", "Our DFT code, r²SCAN DFPT Γ-point phonons, permittivity and Born charges with their ground state (14 atoms, 4×4×4 k-mesh, 5×5×5 k-mesh for the density and further k-points of its own for the field's response): 68 s on 16 vCPUs (AMD EPYC).", "pydefect, finite-size charge corrections, 12 runs: 2 to 3 s each on 4 vCPUs (Intel Xeon), summing to 25 s.", "Its runs, timed or not, include those on the perfect crystal, and any on an element, but not those behind its hull of competing phases."]}}